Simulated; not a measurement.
{"formula": "K2BO3", "space_group": "P6_3/mmc", "property": "refractive index and optical absorption", "method": {"name": "r²SCAN by independent particles, moved to HSE06's gap, without excitons, local fields, phonons or spin–orbit coupling", "program": "dft", "known_error": "We have no test on magnets, and in our tests on 54 other crystals with direct gaps over 1.2 eV, it missed the refractive index measured below the gap by 3% on average."}, "notes": ["In a magnet one shift for all transitions is crude, and those within an ion's own shell, which colour many such crystals, are missing. Local fields, which are strong in a molecule or a molecular ion, would lower the index most along its bonds, and can halve the birefringence.", "The onsets share the error of HSE06's gap. We have no test on such magnets, and in our tests on 44 magnetic insulators of 3d metals HSE06 missed the measured gap by 0.7 eV on average.", "The remaining notes are on the crystal's structure and ground state.", "r²SCAN can choose the wrong magnetic order, or give one to a crystal that really has none."], "caution": "Some of these results are doubtful; see the notes after them.", "values": {"refractive_index_at_long_wavelengths": 1.71, "electronic_permittivity": 2.92, "refractive_index_at_589_nm": 2.6, "refractive_index_at_589_nm_by_polarisation": {"across c": 3.0, "along c": 1.49}, "birefringence_at_long_wavelengths": 0.362, "birefringence_at_589_nm": 1.617, "abbe_number": null, "onset_of_direct_absorption_at_1_per_μm_eV": 2.13, "onset_above_band_gap_eV": 0.1, "onset_of_direct_absorption_at_10_per_μm_eV": 2.18, "direct_absorption_at_589_nm_per_μm": 0, "efficiency_of_an_ideal_solar_cell_0.5_μm_thick_by_direct_absorption_percent": 15.0}, "structure": {"cell": {"a": 5.904, "c": 6.846}, "sites": [["K", "2a", 0, 0, 0], ["K", "2c", "1/3", "2/3", 0.25], ["B", "2d", "1/3", "2/3", 0.75], ["O", "6h", 0.7994, 0.5988, 0.25]], "relaxed_in": "r²SCAN", "starting_structure": "a calculated one from the Alexandria database"}, "ground_state": {"method": "r²SCAN", "program": "dft", "energy_above_hull_meV_per_atom": 68, "magnetic_order": "antiferromagnetic"}, "notes_on_the_results": {"notes": ["Every transition is moved up by 0.87 eV, which makes the least direct gap 2.13 eV, as in HSE06. The band gap in HSE06 is 2.04 eV, and without phonons nothing is absorbed between the two.", "The transition across r²SCAN's least direct gap is forbidden or nearly so: its Kane energy 2|p|²/m is under 0.01 eV. No transition at that point up to 3.0 eV higher has a mean Kane energy of 1 eV. But absorption is strong just above that gap, so the transition across the least direct gap doesn't describe the edge.", "Some polarisation reaches 1 per μm at 2.13 eV, and at 2.43 eV all of them do, a spread of 0.30 eV. By axis, it is first reached at 2.13 eV across c and 2.43 eV along c.", "Up to 9 eV, the mean ε₂, smoothed by 0.1 eV, has peaks of 6.6 at 2.3 eV and 2.5 at 5.4 eV.", "The mean index doesn't rise from 656 nm to 486, where it is 2.08 and 0.45, so it has no Abbe number.", "Sunlight (AM1.5G) offers 13.7 mA/cm² above the band gap of 2.04 eV, of which a film 500 nm thick on a mirror, with no reflection at its front, absorbs 9.4 by direct transitions. With only the radiative loss of a perfect absorber with that gap, a film's efficiency would be 15.0%.", "The order of its spins splits polarisations that the given structure makes alike, so the spread of the onsets is unsure, and the birefringence may owe something to that order.", "The remaining notes are on the crystal's structure and ground state.", "Where a spin is spread over several atoms, as here, the gap in r²SCAN was typically about half of HSE06's in our tests."]}, "run_times": {"this_property": ["HSE06 single point with band energies (24 atoms, 18 k-points, bands at 6 k-points, spin-polarised): 30 s on 16 vCPUs (AMD EPYC).", "r²SCAN single point with independent-particle optics (24 atoms, 144 k-points, 161 bands, k·p interpolation between the k-points, spin-polarised): 40 s on 16 vCPUs (AMD EPYC).", "r²SCAN single point with independent-particle optics (24 atoms, 144 k-points, 1 k-point for the optics, 33 empty bands, spin-polarised): 50 s on 16 vCPUs (Intel Xeon).", "Together these used 32 vCPU-minutes."]}}